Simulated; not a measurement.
{"formula": "La3Co3Au", "space_group": "P2_1/m", "property": "Mössbauer parameters", "of": {"nucleus": "197Au"}, "method": {"name": "r²SCAN", "program": "dft", "known_error": "Those of linear gold(I) were 11 to 38% too small, and those of square-planar gold(III) up to 1.9 mm/s off, most of all where the measured one is near zero. These runs use the DFT code's usual PAW data, as the ground state did."}, "notes": ["The hyperfine field rests on the calculated magnetic order, leaves out its orbital and dipolar parts, which can be as large, and isn't given as a value. It has hardly been tested at this nucleus, and may be several times off.", "Spin–orbit coupling is left out, which can move the gradients at and beside Au. In our tests it moved some heavy elements' by next to nothing, and Bi's in Bi₂Se₃ by over half.", "The gradients are those of the magnetic state, whose order, uneven filling of the orbitals or slight distortion can give a site a gradient or an asymmetry that the structure's symmetry forbids.", "The line was fitted to shifts from −1.47 to +2.45 mm/s, so one outside that range may be further off.", "The remaining notes are on the crystal's structure and ground state.", "r²SCAN puts the magnetic metals Cr, Fe and Co too low in energy beside many of their compounds, so one that has been made can seem unstable, most of all where that element is among its competing phases.", "r²SCAN can give a metal moments that are too large, or that the real one lacks, and can choose the wrong order."], "caution": "The crystal's structure or ground state is in some doubt; see the notes after the results.", "structure": {"cell": {"a": 9.468, "b": 3.846, "c": 10.159, "beta": 114.54}, "sites": [["La", "2e", 0.0948, 0.25, 0.4002], ["La", "2e", 0.6301, 0.25, 0.2035], ["La", "2e", 0.7878, 0.25, 0.8781], ["Co", "2e", 0.3846, 0.25, 0.3504], ["Co", "2e", 0.4552, 0.25, 0.6215], ["Co", "2e", 0.6579, 0.25, 0.5242], ["Au", "2e", 0.1307, 0.25, 0.8498]], "relaxed_in": "r²SCAN", "starting_structure": "a calculated one from the Alexandria database"}, "values": {"sites": {"Au": {"isomer_shift_mm_per_s": null, "quadrupole_splitting_mm_per_s": 1.07, "Vzz_1e21_V_per_m2": 9.51, "asymmetry": 0.6, "Vzz_axis": "along b", "contact_hyperfine_field_T": null}}}, "ground_state": {"method": "r²SCAN", "program": "dft", "energy_above_hull_meV_per_atom": 117, "magnetic_order": "antiferromagnetic", "kind_of_order_is_decided_in_this_method": false}, "notes_on_the_results": {"notes": ["The parameters are for atoms at rest. Velocities are for the γ ray of 77.3 keV. The splitting has the sign of eQVzz, for the ground level's tabulated quadrupole moment Q of +547 mb (Stone, IAEA, INDC(NDS)-0833, 2021).", "At Au the isomer shift comes out as +7.82 mm/s.", "At Au the calculation gives a contact hyperfine field of size 24.9 T.", "By Löwdin's projections in the DFT code, Au's d orbitals hold 9.60 electrons, and dxy + dx²−y² − (dxz + dyz)/2 − dz² is −0.02, with z along the axis of Vzz. These counts move charge from anions to cations, so they compare only between sites with like neighbours, and to about 0.03 electron. A positive imbalance makes Vzz more positive, but uneven p orbitals, which aren't counted, often outweigh it.", "The isomer shift is against a source in Pt, from the density at the nucleus by a straight line that is fitted to the measured shifts of 12 sites. It misses those by nearly a fifth of their range, so the shift isn't given as a value.", "The remaining notes are on the crystal's structure and ground state.", "The crystal's relaxation began in space group P6_3/m with 14 atoms in the primitive cell, and didn't keep that symmetry.", "Against the structure on which the magnetic orders were first compared, the lowest one's relaxation strains the crystal by up to 7.7% and shifts atoms by up to 0.47 Å."]}, "run_times": {"this_property": ["r²SCAN single point with electric field gradients (28 atoms, 160 k-points, spin-polarised): 3.3 min on 16 vCPUs (Intel Xeon).", "r²SCAN single point with electric field gradients on a coarser k-mesh as a check (28 atoms, 84 k-points, spin-polarised): 3.2 min on 16 vCPUs (Intel Xeon).", "r²SCAN single point (28 atoms, 234 k-points, spin-polarised): 18 min on 16 vCPUs (Intel Xeon).", "Together these used 6.5 vCPU-hours."]}}